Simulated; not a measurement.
{"formula": "NpHCl6", "space_group": "P-1", "property": "magnetic ordering temperature, exchange couplings and magnons", "method": {"name": "r²SCAN+rVV10 fit to collinear orders' energies, with a classical Monte Carlo", "program": "The DFT code and UppASD 6.0.2", "known_error": "Our tests had too few crystals with such spins to give its error."}, "notes": ["These values belong to the calculated collinear order, which may well not be the real one, and another order would have others.", "The couplings are from the energies of collinear orders, with the relaxed crystal held. 28 runs were made, in cells of up to 32 atoms. The k-meshes have 12 to 24 points.", "The Curie–Weiss temperature is much rougher than an ordering temperature, and can have the wrong sign where couplings compete.", "With the same couplings, quantum spins S would have mean-field and Curie–Weiss temperatures (S + 1)/S times as large as these classical ones.", "The remaining notes are on the crystal's structure and ground state.", "A partly filled 5f shell has several states in r²SCAN, and a calculation can end in one that is up to 0.1 eV per atom above the lowest, with another gap and another ranking of the magnetic orders.", "The ground state's moments on neptunium are the spins alone, without the orbital moments that spin–orbit coupling brings. The real moments on neptunium, and their order, may be quite different, or they may vanish.", "r²SCAN puts the filled 5f levels of neptunium too high and the empty ones too low, so the real gap may be much wider than r²SCAN's, as it was by 1.5 to 2 eV in our tests of three dioxides.", "With spin–orbit coupling a gap in r²SCAN+rVV10 is usually too narrow, so it needn't be nearer the real one than the gap without.", "r²SCAN+rVV10 can choose the wrong magnetic order, or give one to a crystal that really has none."], "caution": "Some of these results are doubtful; see the notes after them.", "structure": {"cell": {"a": 6.383, "b": 6.273, "c": 6.807, "alpha": 88.87, "beta": 117.25, "gamma": 117.43}, "sites": [["Np", "1a", 0, 0, 0], ["H", "1e", 0.5, 0.5, 0], ["Cl", "2i", 0.1358, 0.8942, 0.749], ["Cl", "2i", 0.1808, 0.7736, 0.2622], ["Cl", "2i", 0.4881, 0.4192, 0.2146]], "relaxed_in": "r²SCAN+rVV10", "starting_structure": "a calculated one from the Alexandria database"}, "values": {"neel_temperature_K": null}, "ground_state": {"method": "r²SCAN+rVV10", "program": "dft", "energy_above_hull_meV_per_atom": 34, "magnetic_order": "antiferromagnetic", "kind_of_order_is_decided_in_this_method": false}, "notes_on_the_results": {"notes": ["The fit is too poor for any of the figures below to be given as a value. Such a misfit comes from couplings of more than two spins, from orbitals that are filled differently in different orders, or from longer couplings than could be fitted.", "They are fitted to E = −Σ J e·e over pairs of unit vectors, so a positive J favours parallel spins. There are 7 couplings, out to 9.2 Å, which take in those of longer bonds. Of the couplings, 6 are too small to tell from none, and taken as none. The fit misses the energies by 4.4 meV per spin, where those energies span 25 meV per spin. The spins are Np 2.0 μB, by the orders' net moments. Spin–orbit coupling is left out, and the functional describes the f moments of Np badly, so what follows may be far from the truth.", "The chief couplings in meV, each with the first atom's number of such neighbours: Np–Np +2.01 (2 at 7.17 Å).", "All of one atom's couplings add up to: Np +4.01 meV.", "In the model this order is stable against every small turn, so no spiral, canting or other order lies lower.", "In a classical Monte Carlo (UppASD) it orders at 0.32 K, against 16 K in mean field. Its couplings of over a twentieth of the strongest join the spins only into chains. The Monte Carlo's figure then rests on what little holds the order together, and on the shape of the sample that was simulated, so it isn't given as a value. Whether and where the real crystal orders would also depend on quantum fluctuations and on the anisotropy, which is left out. The Curie–Weiss temperature is +16 K for these classical spins.", "Magnons, by UppASD's linear spin-wave theory without anisotropy: their band is 8.0 meV wide, and a softer mode lies below the long waves, so no speed is given for them.", "The remaining notes are on the crystal's structure and ground state.", "The crystal's relaxation moved far from the starting structure.", "The magnetic order is undecided, since the lowest states are too close to rank with confidence.", "The gap depends on the order: in r²SCAN+rVV10 and on the same k-points, another state, with a net moment of 2.0 μB per formula unit, has a gap that is 0.08 eV narrower."]}, "run_times": {"this_property": ["r²SCAN+rVV10 single point, 28 runs (spin-polarised): from 53 s (16 atoms, 24 k-points) to 9.3 min (32 atoms, 12 k-points) on 16 vCPUs (Intel Xeon), summing to 70 min.", "UppASD, classical Heisenberg Monte Carlo temperature scan with the model's ground state and spin waves (2 spins and 2 couplings per cell, supercells of some thousands of spins): 34 s on 16 vCPUs (AMD EPYC).", "Together these used 19 vCPU-hours."]}}